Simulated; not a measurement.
{"formula": "YAgCr2O8", "space_group": "I-4m2", "property": "spin–orbit splittings at the band edges", "method": {"name": "r²SCAN with spin–orbit coupling", "program": "dft", "known_error": "In our tests on 11 semiconductors with no atom heavier than tellurium, r²SCAN's split-off energies were typically 5% under the measured ones (in Carrier and Wei, arXiv:cond-mat/0403409), while its gaps are usually too narrow, and its spin splittings have had only one test against measurement (Sakano et al., arXiv:1205.3005)."}, "notes": ["The bands, and so the gap, were made self-consistent with spin–orbit coupling, with no atom moved.", "The remaining notes are on the crystal's structure and ground state.", "The gap in r²SCAN is typically 20 to 30% too narrow, by our tests."], "structure": {"cell": {"a": 7.142, "c": 6.282}, "sites": [["Ag", "2a", 0, 0, 0], ["Y", "2c", 0, 0.5, 0.25], ["Cr", "2b", 0, 0, 0.5], ["Cr", "2d", 0, 0.5, 0.75], ["O", "8i", 0.1884, 0, 0.6497], ["O", "8i", 0.322, 0, 0.0827]], "relaxed_in": "r²SCAN", "starting_structure": "a calculated one from the Alexandria database"}, "values": {"r²SCAN_gap_without_the_coupling_eV": 1.29, "r²SCAN_gap_with_the_coupling_eV": 1.25, "valence_top_at": "Γ", "conduction_bottom_at": "Γ", "valence_spin_splitting_meV": 0, "valence_spin_splitting_coefficient_α_eV_Å": "under 0.05", "conduction_spin_splitting_meV": 0, "conduction_spin_splitting_coefficient_α_eV_Å": "under 0.05"}, "ground_state": {"method": "r²SCAN", "program": "dft", "energy_above_hull_meV_per_atom": 1, "magnetic_order": "none"}, "notes_on_the_results": {"notes": ["Without the coupling, neither edge is a threefold level that lies clear of the other bands, so no split-off energy is given.", "Spins at the valence edge: the band's two branches lie within 1 meV of each other. Near Γ they have no splitting that is linear in k, or one with a coefficient under 0.05 eV Å. The fit gives about 0.030, which is too small to be resolved here.", "Spins at the conduction edge: the band's two branches lie within 1 meV of each other. Near Γ they have no splitting that is linear in k, or one with a coefficient under 0.05 eV Å. The fit gives about 0.008, which is too small to be resolved here."]}, "run_times": {"this_property": ["r²SCAN+SOC single point with band energies (12 atoms, 4×4×4 k-mesh, with a search for the band edges over many further k-points): 16 s on 16 vCPUs (AMD EPYC)."]}}